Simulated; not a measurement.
{"material": "monolayer α-In₂Se₃ (octahedral In down) on NiTe₂", "family": "contacts to monolayer semiconductors", "design": {"channel": "octa-down-In2Se3", "contact": "NiTe2", "face": null}, "system": "monolayer α-In₂Se₃ (octahedral In down) on NiTe₂", "channel": "α-In₂Se₃ (octahedral In down)", "contact": "NiTe₂", "contact_structure": "1T", "contact_face": "(0001)", "method": "One unstrained sheet on a slab of the contact, relaxed in r²SCAN+rVV10 by our DFT code, with 0.1 eV of Gaussian smearing, from a structure that the learned potential PET-MAD had chosen and relaxed. The free sheet's HSE06 band edges, with spin–orbit shifts from r²SCAN in VASP, are placed by the electrostatic potential at the sheet's innermost atoms. The values are the cells' weighted mean.", "check_against_measurements": {"summary": "Against published spectra of 18 monolayers on clean conductors (such as those of Bruix et al.), hole barriers were 0.20 eV off (root mean square, and 0.64 at worst), and the change from one channel to another 0.13 eV off, while three monolayer transistors' electron barriers (Xing et al. and Liu et al.) were 0.16 to 0.63 eV under the calculated ones. The change from one contact to another is much less sure: in those spectra it was 0.23 eV off, no better than predicting no change (0.20), and in devices, mostly of thicker flakes that were calculated as one sheet, it was 0.34 eV off against 0.42, a gain that rests on one laboratory's series, with only 5 of 14 large calculated changes measured at half their size or more. One more measured contact gave no result, as its relaxation didn't settle. A later comparison, with one spectrum each of MoSSe, WSSe, PtTe₂, phosphorene, arsenene and PbI₂ (such as that of Sakano et al.), was worse: their hole barriers were 0.38 eV off (0.73 for phosphorene), and a change of channel 0.41 eV, against 0.73 for predicting none. Beyond those, only the dichalcogenides of Mo and W, PtSe₂, InSe and GaSe were compared. The other properties, the metallic compounds and most of the other contacts weren't.", "properties": {"electron barrier": {"bar": "missed, with an error of 0.23 eV in a change of contact in spectra, against 0.20 for predicting no change, though it met the bar in devices and, over all the spectra, for a change of channel", "least_change_taken_as_resolved": "0.45 eV"}, "hole barrier": {"bar": "missed, with an error of 0.23 eV in a change of contact in spectra, against 0.20 for predicting no change, though it met the bar in devices and, over all the spectra, for a change of channel", "least_change_taken_as_resolved": "0.45 eV"}}, "failed": {"a barrier's change between two contacts, against spectra": "an error in a change of 0.23 eV, against a bar of 0.40 and 0.20 for predicting no change, though it beat that against devices"}}, "limits": "This is an ideal, clean and static contact to an undoped sheet, unlike a metal that is evaporated straight onto one. The free sheet's edges are moved rigidly, which leaves out the contact's screening of the gap and the mixing of their states. Barriers read from transistors can be far lower. Only pure Fe, Co and Ni have spin, and no charge density wave is looked for, though a contact's free top layer can relax into one. The sheet can shift one thin slab's work function by up to about 0.3 eV.", "notes": ["its edges are moved with the potential at its middle, so once carriers enter a band that lies on one side, the barriers can be off by about 0.3 eV"], "caution": "Some of these results are doubtful; see the notes after them.", "definitions": "The electron barrier is the sheet's conduction edge less the Fermi level, and the hole barrier the Fermi level less its valence edge. The spacing is between the two facing planes of atoms. The work of separation parts the two without letting either relax.", "free_sheet": {"structure": "α", "lattice_A": [4.028, 4.028], "ionisation_energy_eV": 6.893, "electron_affinity_eV": 5.355}, "values": {"electron_barrier_eV": -0.295, "hole_barrier_eV": 1.832, "work_function_of_slab_underside_eV": 4.642, "vacuum_level_change_on_adding_sheet_eV": -0.771, "rigid_work_of_separation_J_per_m2": 0.303, "spacing_between_outer_planes_A": 3.321}, "cells": [{"contact_thickness": "2 layers", "contact_strains": [0.005, 0.005], "area_A2": 168.6, "weight": 1, "values": {"electron_barrier_eV": -0.295, "hole_barrier_eV": 1.832, "work_function_of_slab_underside_eV": 4.642, "vacuum_level_change_on_adding_sheet_eV": -0.771, "rigid_work_of_separation_J_per_m2": 0.303, "spacing_between_outer_planes_A": 3.321}, "largest_force_eV_per_A": 0.016, "structure_from_learned_potential": {"cell_A": [[0.0, 13.953, 0.0], [-12.083, -6.976, 0.0], [0.0, 0.0, 31.994]], "symbols": ["Se", "In", "Se", "In", "Se", "Se", "In", "Se", "In", "Se", "Se", "In", "Se", "In", "Se", "Se", "In", "Se", "In", "Se", "Se", "In", "Se", "In", "Se", "Se", "In", "Se", "In", "Se", "Se", "In", "Se", "In", "Se", "Se", "In", "Se", "In", "Se", "Se", "In", "Se", "In", "Se", "Se", "In", "Se", "In", "Se", "Se", "In", "Se", "In", "Se", "Se", "In", "Se", "In", "Se", "Te", "Te", "Te", "Te", "Te", "Te", "Te", "Te", "Te", "Te", "Te", "Te", "Te", "Ni", "Ni", "Ni", "Ni", "Ni", "Ni", "Ni", "Ni", "Ni", "Ni", "Ni", "Ni", "Ni", "Te", "Te", "Te", "Te", "Te", "Te", "Te", "Te", "Te", "Te", "Te", "Te", "Te", "Te", "Te", "Te", "Te", "Te", "Te", "Te", "Te", "Te", "Te", "Te", "Te", "Te", "Ni", "Ni", "Ni", "Ni", "Ni", "Ni", "Ni", "Ni", "Ni", "Ni", "Ni", "Ni", "Ni", "Te", "Te", "Te", "Te", "Te", "Te", "Te", "Te", "Te", "Te", "Te", "Te", "Te"], "positions_A": [[-14.698, 2.422, 24.982], [-14.704, 4.745, 23.746], [-14.7, 4.743, 21.226], [-12.687, 3.554, 19.574], [-14.704, 2.424, 18.217], [-10.672, 2.412, 24.986], [-10.676, 4.744, 23.769], [-10.681, 4.733, 21.249], [-8.641, 3.568, 19.634], [-10.636, 2.403, 18.258], [-12.693, 5.908, 24.988], [-12.686, 8.226, 23.746], [-12.702, 8.248, 21.222], [-10.709, 7.062, 19.604], [-12.694, 5.875, 18.245], [-14.695, 9.398, 24.975], [-14.702, 11.722, 23.741], [-14.68, 11.744, 21.215], [-12.693, 10.569, 19.524], [-14.707, 9.404, 18.221], [-8.66, 5.911, 24.994], [-8.655, 8.237, 23.762], [-8.677, 8.247, 21.24], [-6.655, 7.1, 19.605], [-8.677, 5.899, 18.304], [-10.676, 9.4, 24.975], [-10.667, 11.724, 23.737], [-10.68, 11.719, 21.209], [-8.679, 10.56, 19.562], [-10.693, 9.372, 18.224], [-12.682, 12.885, 24.965], [-12.69, 15.215, 23.743], [-12.673, 15.198, 21.218], [-10.654, 14.023, 19.552], [-12.675, 12.894, 18.192], [-4.62, 5.916, 24.983], [-4.633, 8.242, 23.749], [-4.621, 8.25, 21.227], [-2.603, 7.086, 19.548], [-4.643, 5.948, 18.248], [-6.64, 9.402, 24.988], [-6.636, 11.725, 23.746], [-6.645, 11.723, 21.225], [-4.636, 10.567, 19.559], [-6.67, 9.406, 18.238], [-8.654, 12.879, 24.978], [-8.651, 15.211, 23.761], [-8.644, 15.191, 21.239], [-6.617, 14.045, 19.576], [-8.629, 12.882, 18.224], [-4.627, 12.882, 24.99], [-4.627, 15.203, 23.753], [-4.615, 15.221, 21.232], [-2.62, 14.045, 19.564], [-4.621, 12.888, 18.218], [-6.635, 16.37, 24.991], [-6.643, 18.7, 23.773], [-6.628, 18.717, 21.253], [-4.604, 17.568, 19.588], [-6.613, 16.397, 18.277], [0.013, 0.043, 15.012], [-0.927, 3.746, 15.076], [-3.751, 1.049, 15.028], [-6.504, -1.628, 15.027], [-9.233, -4.283, 15.037], [-1.868, 7.53, 15.055], [-4.655, 4.775, 15.009], [-7.481, 2.122, 14.984], [-10.241, -0.519, 15.057], [-2.789, 11.305, 15.025], [-5.524, 8.572, 15.008], [-8.33, 5.909, 14.959], [-11.187, 3.281, 14.998], [-1.571, 1.631, 13.735], [-2.465, 5.362, 13.762], [-5.294, 2.651, 13.698], [-8.081, -0.037, 13.714], [-10.84, -2.688, 13.772], [-3.37, 9.139, 13.71], [-6.152, 6.426, 13.688], [-9.003, 3.762, 13.69], [-11.781, 1.088, 13.745], [-4.353, -1.077, 13.697], [-7.088, -3.776, 13.704], [-9.895, 7.54, 13.712], [-0.633, 11.86, 13.694], [-2.197, -0.498, 12.423], [-3.118, 3.234, 12.458], [-5.919, 0.507, 12.419], [-8.677, -2.19, 12.451], [-11.478, -4.814, 12.47], [-3.975, 6.987, 12.445], [-6.818, 4.286, 12.419], [-9.615, 1.594, 12.445], [-0.297, 5.904, 12.492], [-4.929, 10.727, 12.415], [-7.714, 8.041, 12.426], [-10.54, 5.4, 12.425], [-1.213, 9.694, 12.435], [0.0, 0.0, 9.598], [-0.93, 3.756, 9.598], [-3.718, 1.073, 9.598], [-6.506, -1.61, 9.598], [-9.295, -4.293, 9.598], [-1.859, 7.513, 9.598], [-4.648, 4.83, 9.598], [-7.436, 2.147, 9.598], [-10.224, -0.537, 9.598], [-2.788, 11.27, 9.598], [-5.577, 8.586, 9.598], [-8.366, 5.903, 9.598], [-11.154, 3.22, 9.598], [-1.549, 1.61, 8.321], [-2.479, 5.366, 8.321], [-5.267, 2.683, 8.321], [-8.056, 0.0, 8.321], [-10.844, -2.683, 8.321], [-3.408, 9.123, 8.321], [-6.197, 6.44, 8.321], [-8.985, 3.756, 8.321], [-11.774, 1.073, 8.321], [-4.338, -1.073, 8.321], [-7.126, -3.756, 8.321], [-9.915, 7.513, 8.321], [-0.62, 11.806, 8.321], [-2.169, -0.537, 7.0], [-3.098, 3.22, 7.0], [-5.887, 0.537, 7.0], [-8.675, -2.147, 7.0], [-11.464, -4.83, 7.0], [-4.028, 6.976, 7.0], [-6.816, 4.293, 7.0], [-9.605, 1.61, 7.0], [-0.31, 5.903, 7.0], [-4.957, 10.733, 7.0], [-7.746, 8.05, 7.0], [-10.534, 5.366, 7.0], [-1.239, 9.66, 7.0]]}, "structure_after_dft": {"cell_A": [[0.0, 13.953, 0.0], [-12.083, -6.976, 0.0], [0.0, 0.0, 31.994]], "symbols": ["Se", "In", "Se", "In", "Se", "Se", "In", "Se", "In", "Se", "Se", "In", "Se", "In", "Se", "Se", "In", "Se", "In", "Se", "Se", "In", "Se", "In", "Se", "Se", "In", "Se", "In", "Se", "Se", "In", "Se", "In", "Se", "Se", "In", "Se", "In", "Se", "Se", "In", "Se", "In", "Se", "Se", "In", "Se", "In", "Se", "Se", "In", "Se", "In", "Se", "Se", "In", "Se", "In", "Se", "Te", "Te", "Te", "Te", "Te", "Te", "Te", "Te", "Te", "Te", "Te", "Te", "Te", "Ni", "Ni", "Ni", "Ni", "Ni", "Ni", "Ni", "Ni", "Ni", "Ni", "Ni", "Ni", "Ni", "Te", "Te", "Te", "Te", "Te", "Te", "Te", "Te", "Te", "Te", "Te", "Te", "Te", "Te", "Te", "Te", "Te", "Te", "Te", "Te", "Te", "Te", "Te", "Te", "Te", "Te", "Ni", "Ni", "Ni", "Ni", "Ni", "Ni", "Ni", "Ni", "Ni", "Ni", "Ni", "Ni", "Ni", "Te", "Te", "Te", "Te", "Te", "Te", "Te", "Te", "Te", "Te", "Te", "Te", "Te"], "positions_A": [[-14.7, 2.425, 24.992], [-14.704, 4.748, 23.756], [-14.712, 4.747, 21.235], [-12.7, 3.563, 19.591], [-14.714, 2.423, 18.221], [-10.677, 2.41, 25.012], [-10.674, 4.746, 23.802], [-10.691, 4.743, 21.285], [-8.655, 3.581, 19.664], [-10.649, 2.421, 18.28], [-12.702, 5.913, 25.008], [-12.69, 8.227, 23.757], [-12.706, 8.249, 21.235], [-10.7, 7.073, 19.622], [-12.683, 5.878, 18.255], [-14.701, 9.404, 24.984], [-14.707, 11.726, 23.748], [-14.691, 11.737, 21.223], [-12.696, 10.571, 19.532], [-14.708, 9.403, 18.222], [-8.663, 5.916, 25.034], [-8.659, 8.234, 23.786], [-8.677, 8.254, 21.267], [-6.659, 7.099, 19.631], [-8.676, 5.905, 18.322], [-10.685, 9.406, 24.988], [-10.668, 11.724, 23.742], [-10.686, 11.724, 21.217], [-8.679, 10.576, 19.564], [-10.688, 9.38, 18.238], [-12.685, 12.885, 24.97], [-12.689, 15.22, 23.755], [-12.69, 15.2, 21.232], [-10.67, 14.037, 19.563], [-12.687, 12.898, 18.205], [-4.618, 5.92, 25.003], [-4.636, 8.243, 23.764], [-4.627, 8.251, 21.243], [-2.618, 7.083, 19.55], [-4.661, 5.936, 18.263], [-6.643, 9.407, 25.004], [-6.639, 11.725, 23.754], [-6.65, 11.727, 21.233], [-4.644, 10.571, 19.552], [-6.678, 9.405, 18.244], [-8.659, 12.876, 24.99], [-8.652, 15.215, 23.783], [-8.657, 15.196, 21.264], [-6.629, 14.055, 19.58], [-8.642, 12.904, 18.23], [-4.632, 12.885, 24.997], [-4.634, 15.209, 23.764], [-4.623, 15.216, 21.244], [-2.619, 14.047, 19.557], [-4.628, 12.896, 18.215], [-6.637, 16.369, 25.02], [-6.648, 18.703, 23.806], [-6.636, 18.711, 21.289], [-4.615, 17.556, 19.596], [-6.634, 16.407, 18.286], [0.007, 0.019, 14.918], [-0.931, 3.738, 14.963], [-3.748, 1.046, 14.939], [-6.508, -1.638, 14.944], [-9.255, -4.307, 14.932], [-1.869, 7.516, 14.956], [-4.659, 4.782, 14.913], [-7.473, 2.119, 14.896], [-10.236, -0.542, 14.952], [-2.792, 11.287, 14.945], [-5.545, 8.56, 14.924], [-8.349, 5.891, 14.872], [-11.174, 3.254, 14.907], [-1.569, 1.612, 13.641], [-2.474, 5.355, 13.655], [-5.288, 2.651, 13.612], [-8.073, -0.038, 13.628], [-10.844, -2.7, 13.66], [-3.389, 9.128, 13.632], [-6.174, 6.421, 13.602], [-9.0, 3.746, 13.593], [-11.782, 1.071, 13.65], [-4.352, -1.087, 13.625], [-7.104, -3.781, 13.623], [-9.908, 7.517, 13.61], [-0.634, 11.829, 13.615], [-2.196, -0.526, 12.348], [-3.114, 3.217, 12.364], [-5.909, 0.502, 12.343], [-8.677, -2.188, 12.363], [-11.482, -4.831, 12.367], [-3.997, 6.977, 12.357], [-6.818, 4.275, 12.329], [-9.616, 1.58, 12.353], [-0.305, 5.892, 12.389], [-4.943, 10.72, 12.345], [-7.728, 8.036, 12.336], [-10.548, 5.372, 12.332], [-1.23, 9.668, 12.358], [0.0, 0.0, 9.611], [-0.93, 3.756, 9.611], [-3.718, 1.073, 9.611], [-6.506, -1.61, 9.611], [-9.295, -4.293, 9.611], [-1.859, 7.513, 9.611], [-4.648, 4.83, 9.611], [-7.436, 2.147, 9.611], [-10.224, -0.537, 9.611], [-2.788, 11.27, 9.611], [-5.577, 8.586, 9.611], [-8.366, 5.903, 9.611], [-11.154, 3.22, 9.611], [-1.549, 1.61, 8.337], [-2.479, 5.366, 8.337], [-5.267, 2.683, 8.337], [-8.056, 0.0, 8.337], [-10.844, -2.683, 8.337], [-3.408, 9.123, 8.337], [-6.197, 6.44, 8.337], [-8.985, 3.756, 8.337], [-11.774, 1.073, 8.337], [-4.338, -1.073, 8.337], [-7.126, -3.756, 8.337], [-9.915, 7.513, 8.337], [-0.62, 11.806, 8.337], [-2.169, -0.537, 7.024], [-3.098, 3.22, 7.024], [-5.887, 0.537, 7.024], [-8.675, -2.147, 7.024], [-11.464, -4.83, 7.024], [-4.028, 6.976, 7.024], [-6.816, 4.293, 7.024], [-9.605, 1.61, 7.024], [-0.31, 5.903, 7.024], [-4.957, 10.733, 7.024], [-7.746, 8.05, 7.024], [-10.534, 5.366, 7.024], [-1.239, 9.66, 7.024]]}}], "notes_on_the_results": {"known_limit": "For monolayer α-In₂Se₃ (octahedral In down) on NiTe₂, the barriers depend on where in the sheet its HSE06 edges are lined up. If r²SCAN+rVV10's potential is read at the face that is away from the contact, in place of the innermost atoms, the electron barrier is about 0.15 eV higher, and the hole barrier as much lower, which is 10% of the sheet's gap. Which reading is the better is untested here, so that is an uncertainty, and not a correction. Both come from the same runs of our DFT code, and differ because the contact doesn't shift the potential evenly through the sheet.", "notes": ["the sheet is polar, so its ionisation energy and affinity are those of the side that faces the contact; on the free sheet's far side the vacuum level differs from that side's by −1.36 eV, in r²SCAN", "in the slab's own method the sheet's conduction edge lies at −0.43 eV from the Fermi level, so with 0.1 eV of smearing electrons enter that band and hold the Fermi level there; the electron barrier uses HSE06's edge with its spin–orbit shift, which lies at +0.13 eV from that one"]}, "run_times": ["starting structure from the learned potential PET-MAD (138 atoms): 36 s on 16 vCPUs (Intel Xeon).", "r²SCAN+rVV10 relaxation in our DFT code (138 atoms): 1,234 s on 60 vCPUs (AMD EPYC).", "r²SCAN+rVV10 single point in our DFT code (138 atoms): 495 s on 60 vCPUs (Intel Xeon).", "r²SCAN+rVV10 single points on the whole and its two parts in our DFT code (138 atoms): 865 s on 60 vCPUs (Intel Xeon)."]}